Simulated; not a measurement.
{"formula": "Na2Cu(SO4)2·6H2O", "space_group": "P2_1/c", "property": "magnetic ground state among collinear orders", "method": {"name": "r²SCAN", "program": "dft", "known_error": "On insulators without a U in our tests, it told rightly whether a magnet has a net moment or is an antiferromagnet in 124 of 135, missed measured ordered moments by 0.4 μB on average, and gave an order to 9 of 22 that really have none. Its competing phases and elements may have used any of our builds. Put on one zero, their energies agreed within 0.13 meV per atom in nine of ten, but about one magnetic run in fifty ended in another state."}, "notes": ["The moments are spins alone, and a site's is that within a sphere whose radius is about 0.4 of its atom's shortest bond."], "caution": "Some of these results are doubtful; see the notes after them.", "structure": {"cell": {"a": 5.815, "b": 12.232, "c": 8.727, "beta": 105.58}, "sites": [["Na", "4e", 0.3515, 0.1398, 0.662], ["Cu", "2a", 0, 0, 0], ["H", "4e", 0.0571, 0.2068, 0.8672], ["H", "4e", 0.0686, 0.6297, 0.7698], ["H", "4e", 0.0995, 0.1068, 0.2676], ["H", "4e", 0.3197, 0.646, 0.5405], ["H", "4e", 0.336, 0.074, 0.2228], ["H", "4e", 0.3346, 0.5649, 0.3981], ["S", "4e", 0.2635, 0.64, 0.0868], ["O", "4e", 0.0017, 0.6514, 0.0666], ["O", "4e", 0.0757, 0.1365, 0.8193], ["O", "4e", 0.1686, 0.0963, 0.1776], ["O", "4e", 0.31, 0.6115, 0.9341], ["O", "4e", 0.3024, 0.569, 0.5031], ["O", "4e", 0.3584, 0.5521, 0.2057], ["O", "4e", 0.3855, 0.7435, 0.1488]], "relaxed_in": "r²SCAN", "starting_structure": "a calculated one from the Materials Project"}, "values": {"magnetic_order": "ferromagnetic", "kind_of_order_is_decided_in_this_method": false, "net_moment_μB_per_formula_unit": 1.0, "magnetisation_T": 0.039, "site_moments_μB": {"Cu": 0.75}}, "ground_state": {"method": "r²SCAN", "program": "dft", "energy_above_hull_meV_per_atom": 5}, "notes_on_the_results": {"notes": ["The lowest orders that were compared lie within 1 meV per magnetic atom of each other, so in this method the crystal would order only below about 10 K, if at all, unless other pairs of spins couple more strongly.", "The crystal's relaxation moved far from the starting structure.", "The magnetic order is undecided, since the lowest states are too close to rank with confidence. One of them has opposed spins and no net moment, and the values are for another.", "This is the lowest state found from seven collinear starts. With the full k-points, and relaxed only where that promised a gain, the best other state, in which the share of Cu–Cu pairs that are opposed is none at 5.81 Å and all at 7.51 Å, lies within 0.1 meV per Cu of it. An order that turns over less often, as with two layers up and two down, or unevenly, as with one spin in four, lies closer to parallel spins, at 0.0 meV per Cu with the full k-points, but isn't counted as the best other state.", "Without a U, the gap in r²SCAN of a compound with moments on an open d shell can be several times too narrow."]}}